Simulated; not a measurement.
{"formula": "AgZnCrF6", "space_group": "P-31c", "property": "lattice thermal conductivity", "of": {"temperature_K": 300}, "method": {"name": "the phonons' Boltzmann equation with three-phonon, four-phonon and isotope scattering but none by spins, and wave-like tunnelling between branches, on forces from r²SCAN+U", "program": "The DFT code, phono3py 4.13 and FourPhonon 1.3, with our own scripts for the force constants", "known_error": "In our test of r²SCAN near 300 K on 7 crystals with such strongly damped phonons, it was typically a factor of 1.4 from the measured value, and mostly too low. None of those was a metal or a magnet, or held hydrogen."}, "notes": ["The crystal is taken as perfectly ordered, and any mixing of its elements on one kind of site, as in a solid solution, would usually lower the conductivity, and greatly if their masses differ widely.", "The conductivity is a mean over directions, for the perfect lattice as it is at 0 K, whether or not that survives to this temperature.", "The force constants were fitted to the forces in 78 randomly displaced supercells, with Born charges found by perturbation theory with PBEsol+U, on the crystal as relaxed in that, with a U of 2.8 eV on Cr.", "The forces are those of the ferromagnetic state that was calculated, at 0 K. Heat that the spins carry is left out, and so is their scattering of phonons. That scattering would lower the lattice's part, above all where the spins are disordered. In our test at 300 K, MnF₂, MnO and MnTe, and NiO and Fe₂O₃ with a U, came out at 0.7 to 1.4 times their measured conductivities, but Cr₂O₃ at 3.4 times.", "The strongest bonds set the cubic forces' share, which says little of a loosely held atom.", "The carriers' medians are weighted by the heat that each mode carries, and that of the free path needn't be the product of the other two. These medians follow whichever modes still carry the heat, so more scattering can raise them.", "The carriers' speed along a direction is only its part that way, and the figures that name no direction are of the mean.", "Branches are counted from the lowest at each wavevector.", "The phonons' mesh has 405 wavevectors, and a listed mode's share of the heat is that of all its equivalent wavevectors together. The modes nearest Γ also stand for the longer waves that the mesh misses, so their shares, and those of the lowest frequencies, depend on the mesh. The four-phonon rates are sampled at random, so the lifetime and share of a mode that is scattered mostly that way can be far off.", "Tunnelling between branches is in the conductivity, and is left out of the shares of the heat and of the medians.", "The heat capacity and the diffusivity too are the vibrations' alone.", "Wavevectors q are in the reciprocal axes of the conventional cell.", "The remaining notes are on the crystal's structure and ground state.", "In our tests on five chlorides and bromides, the gap in r²SCAN with a U was up to 1.5 eV too narrow. We have tested no fluoride, whose gap may be several eV too narrow.", "r²SCAN+U can choose the wrong magnetic order, or give one to a crystal that really has none."], "caution": "Some of these results are doubtful; see the notes after them.", "structure": {"cell": {"a": 5.269, "c": 10.246}, "sites": [["Ag", "2b", 0, 0, 0], ["Zn", "2c", "1/3", "2/3", 0.25], ["Cr", "2d", "2/3", "1/3", 0.25], ["F", "12i", 0.0166, 0.3766, 0.647]], "relaxed_in": "r²SCAN+U (U = 1 eV on Cr)", "starting_structure": "a calculated one from the Alexandria database"}, "values": {"conductivity_W_per_m_K": 1.7, "conductivity_by_axis_W_per_m_K": {"a": 2.0, "b": 2.0, "c": 0.99}, "isotopically_pure_conductivity_W_per_m_K": 1.7, "conductivity_in_100_nm_grains_W_per_m_K": 1.5, "conductivity_by_axis_within_one_100_nm_grain_W_per_m_K": {"a": 1.8, "b": 1.8, "c": 0.87}, "frequency_below_which_heat_is_carried_in_100_nm_grains_cm-1": {"50%": 53, "90%": 211}, "percent_of_heat_by_the_lowest_three_branches_in_100_nm_grains": 45, "lattice_thermal_diffusivity_mm2_per_s": 0.65, "isochoric_heat_capacity_MJ_per_m3_K": 2.57, "heat_carriers": {"median_free_path_nm": 6.2, "median_speed_km_per_s": 1.8, "median_lifetime_ps": 3.5, "percent_of_heat_capacity_that_carries_half_the_heat": 2.0}, "heat_carriers_along_the_best_direction": {"median_speed_km_per_s": 1.4, "median_lifetime_ps": 3.3, "percent_of_heat_capacity_that_carries_half_the_heat": 1.4}, "heat_carriers_along_the_worst_direction": {"median_speed_km_per_s": 1.2, "median_lifetime_ps": 4.2, "percent_of_heat_capacity_that_carries_half_the_heat": 0.77}, "frequency_below_which_heat_is_carried_cm-1": {"50%": 48, "90%": 204}, "percent_of_heat_by_frequency_cm-1": {"0 to 50": 51, "50 to 100": 26, "100 to 150": 7, "150 to 200": 5, "200 to 250": 3, "250 to 300": 1, "300 to 350": 0, "350 to 400": 0, "400 to 450": 1, "over 450": 4}, "percent_of_heat_by_branch": {"1": 14, "2": 19, "3": 16, "4": 13, "5": 7, "6": 5, "7 to 54": 26}, "modes_that_carry_the_most_heat": [{"branch": 3, "at": "q = (1/9, 0, 0)", "equivalent_wavevectors": 6, "frequency_cm-1": 39, "speed_km_per_s": 4.6, "lifetime_ps": 8.1, "percent_of_heat": 6.1}, {"branch": 2, "at": "q = (1/9, 0, 1/5)", "equivalent_wavevectors": 12, "frequency_cm-1": 21, "speed_km_per_s": 2.3, "lifetime_ps": 16, "percent_of_heat": 4.8}, {"branch": 4, "at": "q = (1/9, 0, 1/5)", "equivalent_wavevectors": 12, "frequency_cm-1": 44, "speed_km_per_s": 3.9, "lifetime_ps": 4.6, "percent_of_heat": 4.1}, {"branch": 1, "at": "q = (1/9, 0, 1/5)", "equivalent_wavevectors": 12, "frequency_cm-1": 18, "speed_km_per_s": 1.8, "lifetime_ps": 19, "percent_of_heat": 3.5}, {"branch": 2, "at": "q = (1/9, 0, 0)", "equivalent_wavevectors": 6, "frequency_cm-1": 19, "speed_km_per_s": 2.4, "lifetime_ps": 13, "percent_of_heat": 2.7}, {"branch": 5, "at": "q = (1/9, 0, 2/5)", "equivalent_wavevectors": 12, "frequency_cm-1": 54, "speed_km_per_s": 3.4, "lifetime_ps": 3.8, "percent_of_heat": 2.0}, {"branch": 3, "at": "q = (0, 0, 1/5)", "equivalent_wavevectors": 2, "frequency_cm-1": 21, "speed_km_per_s": 3.1, "lifetime_ps": 20, "percent_of_heat": 2.0}, {"branch": 2, "at": "q = (2/9, −1/9, 1/5)", "equivalent_wavevectors": 6, "frequency_cm-1": 29, "speed_km_per_s": 1.9, "lifetime_ps": 20, "percent_of_heat": 1.8}], "heat_capacity_weighted_anharmonic_linewidth_percent_of_frequency": 4.0, "cubic_forces_at_classical_thermal_displacements_percent_of_harmonic": 20, "four_phonon_percent_of_heat_carrying_phonons_scattering": 17, "tunnelling_percent_of_conductivity": 20}, "ground_state": {"method": "r²SCAN+U", "program": "dft", "energy_above_hull_meV_per_atom": 23, "magnetic_order": "ferromagnetic", "kind_of_order_is_decided_in_this_method": false}, "notes_on_the_results": {"notes": ["The conductivity would be 17% higher without four-phonon scattering, and unchanged in the relaxation-time approximation.", "Our own correction for the longest sound waves, which phono3py's mesh samples poorly, gives 9% of the conductivity.", "The grains' walls are taken to scatter every phonon. The conductivity in grains includes 0.34 W/(m K) of tunnelling, which was calculated again with the walls' scattering added to the modes' widths. The values by axis within one grain include tunnelling.", "Tunnelling isn't calculated again for the mean values without four-phonon scattering and with one isotope of each element, but is held at 0.34 W/(m K).", "By the fitted force constants, the lowest optical mode at Γ is 50 cm⁻¹, moving the atoms mostly perpendicular to c, with 50% of its kinetic energy on F, 28% on Zn and 22% on Cr; and the lowest mode of the waves that double the cell, at A, is 30 cm⁻¹, moving the atoms mostly perpendicular to c, with 36% of its kinetic energy on F, 27% on Ag, 21% on Zn and 16% on Cr. Under 40 cm⁻¹ the fit can be off by tens of cm⁻¹, and can hide a weak instability. A mode can be low because its atoms are heavy, so these shares needn't show which atom is held most loosely.", "At 300 K its phonons are strongly damped. Heat then also shifts their frequencies, which is left out, and can change the value by a third or more.", "A separate calculation of its harmonic spectrum, by frozen waves, found no imaginary mode at its own wavevectors.", "The remaining notes are on the crystal's structure and ground state.", "The magnetic order is undecided, since the lowest states are too close to rank with confidence.", "The gap depends on the order: in r²SCAN+U and on the same k-points, another state, with opposed spins and no net moment, has a gap that is 0.10 eV wider."]}, "run_times": {"this_property": ["Drawing of randomly displaced supercells: 2 s on 4 vCPUs (AMD EPYC).", "r²SCAN+U single point, 82 runs (spin-polarised): from 14 s (54 atoms, 6 k-points) to 78 s (90 atoms, 2×2×2 k-mesh) on 16 vCPUs, summing to 47 min.", "PBEsol+U single point, 2 runs (18 atoms, spin-polarised): 11 s (48 k-points) and 22 s (196 k-points) on 4 vCPUs (AMD EPYC).", "PBEsol+U relaxation (18 atoms, 48 k-points, spin-polarised, 5 steps): 17 s on 4 vCPUs (AMD EPYC).", "PBEsol+U single point with band energies (18 atoms, 196 k-points, bands at 36 k-points, spin-polarised): 9 s on 16 vCPUs (AMD EPYC).", "PBEsol+U single point with band energies (18 atoms, 196 k-points, bands at 3 k-points, spin-polarised): 21 s on 4 vCPUs (AMD EPYC).", "PBEsol+U DFPT permittivity and Born charges with their ground state (18 atoms, 75 k-points, further k-points of its own for the field's response, spin-polarised): 52 s on 16 vCPUs (Intel Xeon).", "phono3py and FourPhonon, phonon Boltzmann transport with three-phonon scattering and randomly sampled four-phonon processes, after a fit of force constants to given forces (18 atoms, 405 three-phonon q-points): 4.0 min on 16 vCPUs (AMD EPYC).", "Together these used 14 vCPU-hours."]}}